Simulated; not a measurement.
{"formula": "AgCd2GaSe2S2", "space_group": "Cm", "property": "dielectric response", "method": {"name": "r²SCAN perturbation theory for the field, and r²SCAN+rVV10 finite displacements for the vibrations, at 0 K", "program": "dft"}, "notes": ["In our tests on crystals that have gaps under 1.5 eV and no Pb or Bi, the electronic permittivity was up to 40% off.", "The indices and the reflectance, at normal incidence, hold well below the gap and above the vibrations, and the polarisability is by Clausius and Mossotti's relation. A single permittivity is a mean over directions, and the single index and the reflectance follow from the mean electronic permittivity. The principal indices are listed lowest first, and the birefringence is their spread.", "Tensors have x along a and y in the plane of a and b, and a Born tensor is that of the atom at its site's listed position, with a row for each direction of the field. An element's sites are numbered in the structure's order.", "The listed frequencies are harmonic, at Γ and transverse, with each degenerate set given once. Stability away from Γ wasn't calculated.", "The static permittivity is for a cell that keeps its shape, so it leaves out any part from a piezoelectric strain.", "The remaining notes are on the crystal's structure and ground state.", "r²SCAN+rVV10 puts Cu's and Ag's filled d levels too high, so such a compound's gap is typically 0.6 to 1.1 eV too narrow, and can close."], "caution": "Some of these results are doubtful; see the notes after them.", "values": {"static_permittivity": 10.8, "electronic_permittivity": 6.95, "ionic_permittivity": 3.89, "refractive_index": 2.64, "principal_refractive_indices": [2.59, 2.625, 2.69], "birefringence": 0.101, "reflectance_below_the_gap": 0.202, "electronic_polarisability_Å3_per_formula_unit": 31.3, "static_permittivity_tensor": [[9.8, 0, 0.07], [0, 12.2, 0], [0.07, 0, 10.5]], "electronic_permittivity_tensor": [[6.72, 0, 0.04], [0, 7.24, 0], [0.04, 0, 6.88]], "born_charges_e": [{"site": "Ag", "mean": 1.13, "tensor": [[0.93, 0, -0.08], [0, 1.18, 0], [0.02, 0, 1.27]]}, {"site": "Cd1", "mean": 2.15, "tensor": [[1.98, 0, 0.36], [0, 2.08, 0], [0.27, 0, 2.39]]}, {"site": "Cd2", "mean": 2.14, "tensor": [[2.45, 0, -0.13], [0, 1.98, 0], [-0.06, 0, 2.0]]}, {"site": "Ga", "mean": 2.66, "tensor": [[2.83, 0, 0.18], [0, 3.13, 0], [0.07, 0, 2.03]]}, {"site": "Se1", "mean": -2.02, "tensor": [[-2.34, 0, -0.24], [0, -1.75, 0], [-0.37, 0, -1.97]]}, {"site": "Se2", "mean": -1.83, "tensor": [[-1.64, 0, 0.17], [0, -1.98, 0], [0.19, 0, -1.87]]}, {"site": "S1", "mean": -2.28, "tensor": [[-1.62, 0, -0.43], [0, -3.25, 0], [-0.44, 0, -1.96]]}, {"site": "S2", "mean": -1.96, "tensor": [[-2.6, 0, 0.16], [0, -1.39, 0], [0.33, 0, -1.88]]}], "infrared_active_frequencies_cm-1": [24, 34, 35, 45, 49, 64, 110, 123, 142, 166, 176, 194, 194, 205, 212, 225, 232, 241, 273, 282, 353], "permittivity_that_each_adds": [0.0, 0.13, 0.11, 0.13, 0.03, 0.0, 0.1, 0.38, 0.18, 0.36, 0.25, 0.14, 0.89, 0.02, 0.08, 0.28, 0.29, 0.03, 0.05, 0.26, 0.19], "other_optical_frequencies_cm-1": [], "highest_polar_longitudinal_frequency_cm-1": 369}, "structure": {"cell": {"a": 14.988, "b": 4.046, "c": 7.223, "beta": 115.86}, "sites": [["Ag", "2a", 0, 0, 0], ["Cd", "2a", 0.2117, 0, 0.882], ["Cd", "2a", 0.7344, 0, 0.4397], ["Ga", "2a", 0.4801, 0, 0.4591], ["Se", "2a", 0.3009, 0, 0.2993], ["Se", "2a", 0.8032, 0, 0.8294], ["S", "2a", 0.024, 0, 0.6654], ["S", "2a", 0.5487, 0, 0.2384]], "relaxed_in": "r²SCAN+rVV10", "starting_structure": "a calculated one from the Alexandria database"}, "ground_state": {"method": "r²SCAN+rVV10", "program": "dft", "energy_above_hull_meV_per_atom": 84, "magnetic_order": "none"}, "notes_on_the_results": {"notes": ["The least direct gap is only 0.40 eV in r²SCAN, whose gaps are usually too narrow, so the electronic permittivity and the figures that follow from it may be too large. In our tests r²SCAN's ε∞ was 7% above measurement in GaAs, but 29% in Cu₂O, whose band edge has d states.", "Of the 3.89 that the ions add to the mean permittivity, 0.89 comes from the vibration at 194 cm⁻¹ (kinetic energy 72% S and 11% Ga), 0.38 from that at 123 cm⁻¹ (38% Ag, 26% Ga, 15% S and 13% Cd) and 0.36 from that at 166 cm⁻¹ (67% Se and 32% Cd). The lowest vibration that adds 0.1 or more is at 34 cm⁻¹ (45% Ag, 31% Cd and 10% Se), and adds 0.13. The polar vibrations' mean frequency, weighted by what each adds and taken over inverse squares, is 101 cm⁻¹.", "The lowest optical vibration's kinetic energy is 57% Ag, 21% Cd and 13% Se, and the highest one's 73% S and 27% Ga.", "The remaining notes are on the crystal's structure and ground state.", "Learned potentials relaxed some other structures of this formula and put them higher, and DFT didn't calculate them, so one may still be lower."], "on_the_method": {"known_error": "In our tests against measurements, in r²SCAN, electronic permittivities over 5, in transition metals' compounds, were typically 16% too high (12 crystals), and static ones under 20 in those compounds were 13% off (10, mostly measured at room temperature)."}}, "run_times": {"this_property": ["r²SCAN+rVV10 finite-difference Γ-point phonons with their ground state (8 atoms, 200 k-points): 2.6 min on 16 vCPUs (AMD EPYC).", "r²SCAN DFPT permittivity and Born charges with their ground state (8 atoms, 200 k-points, further k-points of its own for the field's response): 3.3 min on 16 vCPUs (Intel Xeon).", "Together these used 94 vCPU-minutes."]}}